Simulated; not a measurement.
{"formula": "Ni15O28", "space_group": "P-1", "property": "a calculation that gave no result", "of": {"calculation": "the electrons' response", "settings": {"functional": "hse06"}}, "method": {"name": "the electrons' response in HSE06, for the crystal as relaxed in r²SCAN+U (U = 2.4 eV on Ni)", "program": "dft"}, "notes": ["The remaining notes are on the crystal's structure and ground state.", "In our tests on oxides of divalent Mn or Ni, the gap in r²SCAN with a U was mostly too narrow, by up to 1.8 eV.", "r²SCAN+U can choose the wrong magnetic order, or give one to a crystal that really has none.", "With a U, an order of the d orbitals can distort a crystal far more than it really does."], "caution": "The crystal's structure or ground state is in some doubt; see the notes after the results.", "structure": {"cell": {"a": 8.083, "b": 9.728, "c": 12.803, "alpha": 95.6, "beta": 92.65, "gamma": 115.28}, "sites": [["Ni", "1a", 0, 0, 0], ["Ni", "1b", 0, 0, 0.5], ["Ni", "1c", 0, 0.5, 0], ["Ni", "1e", 0.5, 0.5, 0], ["Ni", "1f", 0.5, 0, 0.5], ["Ni", "1h", 0.5, 0.5, 0.5], ["Ni", "2i", 0.0712, 0.6451, 0.7153], ["Ni", "2i", 0.0721, 0.6445, 0.2172], ["Ni", "2i", 0.1405, 0.2827, 0.926], ["Ni", "2i", 0.1421, 0.2851, 0.429], ["Ni", "2i", 0.216, 0.9308, 0.6434], ["Ni", "2i", 0.2181, 0.9298, 0.1409], ["Ni", "2i", 0.2839, 0.5694, 0.3577], ["Ni", "2i", 0.2851, 0.5704, 0.8573], ["Ni", "2i", 0.3577, 0.2175, 0.5731], ["Ni", "2i", 0.359, 0.2154, 0.0682], ["Ni", "2i", 0.427, 0.8573, 0.7887], ["Ni", "2i", 0.4288, 0.8543, 0.2836], ["O", "2i", 0.0169, 0.0767, 0.8714], ["O", "2i", 0.0184, 0.0806, 0.3718], ["O", "2i", 0.0467, 0.5593, 0.8453], ["O", "2i", 0.0504, 0.562, 0.3432], ["O", "2i", 0.0918, 0.7169, 0.0864], ["O", "2i", 0.0941, 0.7231, 0.5877], ["O", "2i", 0.1209, 0.2058, 0.0548], ["O", "2i", 0.1251, 0.2076, 0.5573], ["O", "2i", 0.1612, 0.3625, 0.7971], ["O", "2i", 0.1653, 0.3661, 0.3011], ["O", "2i", 0.1908, 0.85, 0.7699], ["O", "2i", 0.1965, 0.8498, 0.2709], ["O", "2i", 0.2353, 0.0076, 0.013], ["O", "2i", 0.2374, 0.4868, 0.9833], ["O", "2i", 0.2593, 0.0126, 0.516], ["O", "2i", 0.2651, 0.4915, 0.4855], ["O", "2i", 0.3046, 0.6483, 0.2286], ["O", "2i", 0.3051, 0.6514, 0.7313], ["O", "2i", 0.3355, 0.1367, 0.7009], ["O", "2i", 0.3359, 0.1331, 0.1947], ["O", "2i", 0.3728, 0.2941, 0.9406], ["O", "2i", 0.3773, 0.2943, 0.4443], ["O", "2i", 0.4045, 0.7674, 0.9252], ["O", "2i", 0.4086, 0.7788, 0.4144], ["O", "2i", 0.4505, 0.9342, 0.1577], ["O", "2i", 0.4545, 0.9475, 0.6475], ["O", "2i", 0.4805, 0.4232, 0.6287], ["O", "2i", 0.4828, 0.4193, 0.1277]], "relaxed_in": "r²SCAN+U (U = 2.4 eV on Ni)", "starting_structure": "a guess, made by putting other elements into another crystal's structure, and relaxing or resizing it with learned potentials"}, "ground_state": {"method": "r²SCAN+U", "program": "dft", "energy_above_hull_meV_per_atom": 139, "magnetic_order": "ferrimagnetic", "kind_of_order_is_decided_in_this_method": false}, "notes_on_the_results": {"notes": ["It was stopped before it finished.", "The remaining notes are on the crystal's structure and ground state.", "The crystal's relaxation began in space group P-1 with 43 atoms in the primitive cell, and didn't keep that symmetry.", "Against the structure on which the magnetic orders were first compared, the lowest one's relaxation strains the crystal by up to 1.1% and shifts atoms by up to 0.13 Å."]}, "run_times": {"this_calculation": ["HSE06 single point (86 atoms, 12 k-points, spin-polarised): 70 min on 32 vCPUs (AMD EPYC).", "HSE06 DFPT permittivity and Born charges with their ground state, unfinished (86 atoms, 12 k-points, spin-polarised): 20 h on 32 vCPUs (AMD EPYC).", "Together these used 677 vCPU-hours."]}}